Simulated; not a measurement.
{"formula": "MgS", "space_group": "R3m", "property": "point defect", "of": {"defect": "Sc on Mg's site", "site": ["Mg", "3a", 0, 0, 0.2217]}, "method": {"name": "HSE06 supercell at one k-point, with the atoms held where r²SCAN left them after a search in PBEsol, and corrected for its size", "program": "VASP 6.6.1, with our DFT code for the band gap and the permittivities, and pydefect 0.10.1 for the correction"}, "notes": ["Where Sc has a partly filled d or f shell, its levels are less sure, since its structures and spins come from semilocal functionals, and a hybrid too can misplace such a shell.", "Only the nearest neighbours are listed, so longer bonds may be left out.", "The remaining notes are on the crystal's structure and ground state.", "The gap in r²SCAN is typically 20 to 30% too narrow, by our tests."], "caution": "Some of these results are doubtful; see the notes after them.", "values": {"host_band_gap_eV": 4.53, "stable_charges": [1, 0], "further_charges_may_be_stable": true, "transition_levels": [{"charges": "+1/0", "above_valence_band_eV": 3.78, "below_conduction_band_eV": 0.75}]}, "structure": {"cell": {"a": 4.019, "c": 29.198}, "sites": [["Mg", "3a", 0, 0, 0], ["Mg", "3a", 0, 0, 0.2217], ["Mg", "3a", 0, 0, 0.4442], ["S", "3a", 0, 0, 0.084], ["S", "3a", 0, 0, 0.306], ["S", "3a", 0, 0, 0.5282]], "relaxed_in": "r²SCAN", "starting_structure": "a calculated one from the Alexandria database"}, "ground_state": {"method": "r²SCAN", "program": "our DFT code", "energy_above_hull_meV_per_atom": 26, "magnetic_order": "none"}, "notes_on_the_results": {"notes": ["Charges from +1 to −3 were calculated, in a supercell of 48 atoms whose images lie 10.6 Å apart. There, at one mean-value k-point, away from Γ, VASP relaxed 23 defect structures with PBEsol, and then, with r²SCAN, the best at each charge that the defect held. A relaxation stops, often at its first step in the second functional, once it is predicted to gain under 4 meV more in the first or 8 meV in the second, and that gain is counted. One that runs out of steps may have up to 50 meV left. The size correction (after Kumagai and Oba) uses a static permittivity of 6.2 to 6.5 by axis. Of three sites it is on the one that is lowest at a charge of +1, by 0.03 and 0.06 eV in PBEsol. Its other charges were started only there, and on another site its levels may differ.", "VASP then ran HSE06 on two of the defect's structures and on the perfect cell, with the atoms held. Those are the states that were stable in r²SCAN or might become so, with any other spin that lay lowest in PBEsol but that neither of the two could hold, and the hybrid hasn't tested any other charge. The valence-band top is the perfect cell's highest level, moved by r²SCAN's step from its k-point to the true top, and the gap of 4.5 eV is HSE06's by our DFT code.", "As the Fermi level rises through the gap, the defect's charge goes from +1 to 0. (+1/0) lies 3.78 eV above the valence-band top and 0.75 eV below the conduction-band bottom. No negative state was found to be stable in the gap (but no starting structure put a second electron into the first one's distortion).", "Counting from the valence-band top, the study from r²SCAN's energies, in the same gap, has (+1/0) at 2.87 eV. That study's energy at a charge of 0 isn't plain r²SCAN's, whose self-interaction tends to spread a carrier. The trapped electron's energy is taken from its orbital, as calculated in the same structure without that carrier. Not all of that study's levels are settled.", "At a charge of +1, it has 4 S at 2.45 Å, where Mg had 4 S at 2.45 Å. At a charge of 0, with one unpaired electron and 95% of the atoms' spin on one Sc, it has 4 S at 2.56 to 2.60 Å, where Mg had 4 S at 2.45 Å.", "With self-interaction taken out, the study in r²SCAN traps an electron 1.66 eV from the conduction-band bottom, at a charge of 0. Methods can differ by half an eV or more on such a carrier, even on one structure.", "HSE06 often makes so wide a gap too narrow, by a few tenths of an eV or, in the widest, by over 2 eV, so levels may lie further from one edge or both than is given, and one just inside the true gap may be missed.", "The remaining notes are on the crystal's structure and ground state.", "The crystal lies 26 meV per atom above another structure of this formula, a measured one (COD 9008672) in space group Fm-3m."], "on_the_method": {"known_error": "Twenty donors' levels were 0.13 eV from measured ones on average, but the eight deeper than 0.1 eV were 0.3 off and the worst 1.2."}}, "run_times": {"this_property": ["Our DFT code, r²SCAN single point (6 atoms, 100 k-points): 4 s on 4 vCPUs (AMD EPYC).", "Our DFT code, HSE06 single point with band energies (6 atoms, 49 k-points, bands at 1 k-point): 17 s on 16 vCPUs (AMD EPYC).", "Our DFT code, r²SCAN single point with band energies (6 atoms, 147 k-points, bands at 4 k-points): 5 s on 4 vCPUs (AMD EPYC).", "Our DFT code, r²SCAN DFPT Γ-point phonons, permittivity and Born charges with their ground state (6 atoms, 100 k-points, further k-points of its own for the field's response): 11 s on 16 vCPUs (AMD EPYC).", "pydefect, finite-size charge corrections, 32 runs: 2 to 3 s each on 4 vCPUs (AMD EPYC), summing to 73 s.", "Its runs, timed or not, include those on the perfect crystal, and the semilocal search for the defect's structures."]}}